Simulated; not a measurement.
{"formula": "Ca2Ag2F7", "space_group": "C2/m", "property": "relaxed structure and formation energy", "method": {"name": "r²SCAN", "program": "dft", "known_error": "On oxides and halides in our tests, it missed measured formation enthalpies by 0.07 eV per atom and volumes by 1% on average. Its competing phases and elements may have used any of our builds. Put on one zero, their energies agreed within 0.13 meV per atom in nine of ten, but about one magnetic run in fifty ended in another state."}, "notes": ["A learned potential took the relaxation's first steps, and DFT finished it. No distortion of lower symmetry was looked for, except any that an order of spins or orbitals brings, so the crystal may be unstable against one.", "The hull is built from a list of measured and predicted phases of these elements, in the same method. Most of those were relaxed by a learned potential and then loosely by DFT, which in a few left the potential's cell as it was.", "In our tests the cohesive energies of 22 transition metals missed by 0.4 eV per atom on average, and a compound carries its elements' errors in proportion.", "A label such as F1 counts that element's sites, in the structure's order.", "The formation energy is relative to fcc Ag, fcc Ca and F₂ molecules.", "Our list of phases has no other structure of this formula, so none was compared.", "r²SCAN can choose the wrong magnetic order, or give one to a crystal that really has none."], "caution": "Some of these results are doubtful; see the notes after them.", "structure": {"cell": {"a": 6.747, "b": 10.276, "c": 6.05, "beta": 100.91}, "sites": [["Ag", "4i", 0.2687, 0, 0.385], ["Ca", "4g", 0, 0.3174, 0], ["F", "2c", 0, 0, 0.5], ["F", "4i", 0.4456, 0, 0.7706], ["F", "8j", 0.2388, 0.1909, 0.1924]], "relaxed_in": "r²SCAN", "before_relaxation": {"source": "a calculated one from the Alexandria database", "space_group": "C2/m", "cell": {"a": 6.817, "b": 10.496, "c": 6.155, "beta": 101.54}, "sites": [["Ag", "4i", 0.265, 0, 0.3787], ["Ca", "4g", 0, 0.3187, 0], ["F", "2c", 0, 0, 0.5], ["F", "4i", 0.4474, 0, 0.7706], ["F", "8j", 0.2368, 0.19, 0.1879]]}}, "values": {"formation_energy_eV_per_atom": -2.745, "energy_above_hull_meV_per_atom": 149, "cohesive_energy_eV_per_atom": 4.2, "band_gap_eV": 0.72, "gap_is_direct": false, "least_direct_gap_eV": 0.94, "density_g_per_cm3": 3.46, "volume_Å3_per_atom": 18.72, "magnetic_order": "ferromagnetic", "kind_of_order_is_decided_in_this_method": false, "net_moment_μB_per_formula_unit": 1.0, "dimensions_of_bonding": 3, "is_polar": false, "nearest_neighbours_Å": {"Ag–F": 2.06, "Ca–F": 2.22}, "neighbours": {"Ag": "5 F at 2.06 to 2.41 Å [AgF₅ trigonal bipyramid]", "Ca": "6 F (2 at 2.22, 2 at 2.29 and 2 at 2.32 Å)", "F1": "2 Ag at 2.06 Å (180° apart)", "F2": "2 Ag at 2.30 and 2.41 Å and 2 Ca at 2.32 Å", "F3": "2 Ca at 2.22 and 2.29 Å and 1 Ag at 2.27 Å"}, "shortest_distances_of_other_pairs_Å": {"Ag–Ag": 3.17, "Ag–Ca": 3.57, "Ca–Ca": 3.65}, "lowest_mixture_of_other_formulas": [{"formula": "CaAgF4", "space_group": "I4/mcm", "share_of_atoms": 0.545, "formation_energy_eV_per_atom": -2.798, "structure_is_by_analogy": true}, {"formula": "CaF2", "space_group": "Fm-3m", "share_of_atoms": 0.273, "formation_energy_eV_per_atom": -4.245, "structure_is_from": "the Materials Project"}, {"formula": "AgF", "space_group": "P6_3/mmc", "share_of_atoms": 0.182, "formation_energy_eV_per_atom": -1.159, "structure_is_from": "our own calculations"}], "energy_above_that_mixture_meV_per_atom": 149}, "notes_on_the_results": {"notes": ["Another state ties with parallel spins, which are shown by convention.", "Through its 5 F, Ag shares edges with 1 Ag and 2 Ca, and corners with 1 Ag (Ag–F–Ag 180°) and 4 Ca. Through its 6 F, Ca shares edges with 2 Ag and 3 Ca, and corners with 4 Ag.", "The AgF in the mixture lies 20 meV per atom below a measured form, which is in space group Fm-3m (COD 9008598).", "The magnetic order is undecided, since the lowest states are too close to rank with confidence.", "The gap depends on the order: in r²SCAN and on the same k-points, another state, with opposed spins and no net moment, has a gap that is 0.08 eV wider.", "The band gap runs from the top of the valence bands at Γ in the majority spin to the bottom of the conduction bands at a point near k = (0.75, 0, −0.25) in the other. The least direct gap within one spin lies at a point near k = (0.64, 0, −0.22). Here k is in the reciprocal axes of the conventional cell.", "Where a spin is spread over several atoms, as here, the gap in r²SCAN was typically about half of HSE06's in our tests."]}, "run_times": {"relaxation_and_ground_state": ["The learned potential PET-MAD, first guess at the structure, which DFT may not use (11 atoms): 19 s on 4 vCPUs (Intel Xeon).", "r²SCAN single point, 4 runs (11 atoms): from 9 s to 36 s (both of those: 96 k-points, spin-polarised, light settings) on 4 vCPUs (AMD EPYC), summing to 70 s.", "r²SCAN single point, 14 runs (spin-polarised): from 7 s (22 atoms, 48 k-points, light settings) to 16 s (22 atoms, 72 k-points, light settings) on 16 vCPUs, summing to 2.5 min.", "r²SCAN relaxation (11 atoms, 96 k-points, spin-polarised, 7 steps): 14 s on 16 vCPUs (AMD EPYC).", "r²SCAN single point with band energies, 3 runs (11 atoms, 192 k-points, spin-polarised): from 16 s (bands at 22 k-points) to 22 s (bands at 195 k-points) on 16 vCPUs, summing to 57 s.", "Together these used 66 vCPU-minutes."]}}